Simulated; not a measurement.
{"series": "Exchange of hydroxide, oxide or water for NO₃⁻, and a proton, to give M(IV) with 1 × nitrate, at a net charge of 0", "what_changes": "the element M", "about": "These values are gathered from the members' own records, and the series may have further members that aren't given here. A pair of members is compared in the methods that have both. The methods disagree on it if two put it in opposite orders, each by more than any stated margin, and it's otherwise too close to tell if one is within that margin. Signs are counted likewise. A percentage is null where the mean size is within the margin. Agreement between methods doesn't show that they're right.", "quantities": [{"quantity": "log₁₀ K of exchange, with 12 outer waters", "methods_and_checks": ["Single points in def2-TZVPD and SMD water, with any CCSD(T) in a local approximation (DLPNO) and near its basis limit, on B3LYP-D4's structures and vibrations of the lowest forms that a learned potential proposed, at 25 °C. Any CCSD(T) has ωB97M-V's outer waters. All methods share their arrangements, which scatter by about 6 kJ/mol a solute, so small differences between members may be chance. We found too few measured constants of this sort to check it. As a rough guide, this is the check of our binding constants. Against 553 binding constants that were measured, or follow from measured constants, ωB97M-V's values with 12 outer waters were 2.5 powers of ten off on average (50% of their mean size), with a mean error of +1.8.", {"for": ["Ti"], "about": "The local approximation can err more for a metal's oxo ions than for other species. On seven such reactions it was within 0.04 eV of canonical CCSD(T) for four, and off by 1.0, 2.2 and 2.3 powers of ten for the rest, the last being for HMnO₄'s pKa with no outer waters, which it puts at −2.0 against the canonical −4.3 (about 50% off)."}], "members": [{"member": "Ti", "note": "[Ti(OH)₄(H₂O)₂] + NO₃⁻ + H⁺ ⇌ [TiO(NO₃)(OH)(H₂O)₃] + H₂O.", "ωB97M-V": 4.3, "PBE0-D3(BJ)": 4.0, "r²SCAN-D4": 2.2}, {"member": "Zr", "note": "[Zr(OH)₄(H₂O)₂] + NO₃⁻ + H⁺ ⇌ [Zr(NO₃)(OH)₃(H₂O)₂] + H₂O.", "ωB97M-V": 1.1, "PBE0-D3(BJ)": 0.9, "r²SCAN-D4": -0.6, "CCSD(T)": 2.0}, {"member": "Ru", "note": "[Ru(OH)₄(H₂O)₂] + NO₃⁻ + H⁺ ⇌ [Ru(NO₃)(OH)₃(H₂O)₂] + H₂O.", "ωB97M-V": 0.4, "PBE0-D3(BJ)": 0.4, "r²SCAN-D4": 0.0}, {"member": "Sn", "note": "[Sn(OH)₄(H₂O)₂] + NO₃⁻ + H⁺ ⇌ [Sn(NO₃)(OH)₃(H₂O)₂] + H₂O.", "ωB97M-V": 1.5, "PBE0-D3(BJ)": 1.5, "r²SCAN-D4": 1.2, "CCSD(T)": 2.4}, {"member": "Hf", "note": "[Hf(OH)₄(H₂O)₂] + NO₃⁻ + H⁺ ⇌ [Hf(NO₃)(OH)₃(H₂O)₃].", "ωB97M-V": 4.6, "PBE0-D3(BJ)": 1.8, "r²SCAN-D4": 3.3, "CCSD(T)": 4.6}, {"member": "Pt", "note": "[Pt(OH)₄(H₂O)₂] + NO₃⁻ + H⁺ ⇌ [Pt(NO₃)(OH)₃(H₂O)₂] + H₂O.", "ωB97M-V": 3.2, "PBE0-D3(BJ)": 2.4, "r²SCAN-D4": 2.6, "CCSD(T)": 4.4}]}, {"quantity": "log₁₀ K of exchange, with no outer waters", "methods_and_checks": ["Single points in def2-TZVPD and SMD water, with any CCSD(T) in a local approximation (DLPNO) and near its basis limit, on B3LYP-D4's structures and vibrations of the lowest forms that a learned potential proposed, at 25 °C. Each species' form was chosen by ωB97M-V, allowing for outer waters, and so needn't be its lowest without them, or in another method. We found too few measured constants of this sort to check it. As a rough guide, this is the check of our binding constants. Against 553 binding constants that were measured, or follow from measured constants, ωB97M-V's values with no outer waters were 9.3 powers of ten off on average (185% of their mean size), with a mean error of +9.3.", {"for": ["Ti"], "about": "The local approximation can err more for a metal's oxo ions than for other species. On seven such reactions it was within 0.04 eV of canonical CCSD(T) for four, and off by 1.0, 2.2 and 2.3 powers of ten for the rest, the last being for HMnO₄'s pKa with no outer waters, which it puts at −2.0 against the canonical −4.3 (about 50% off)."}], "members": [{"member": "Ti", "note": "[Ti(OH)₄(H₂O)₂] + NO₃⁻ + H⁺ ⇌ [TiO(NO₃)(OH)(H₂O)₃] + H₂O.", "ωB97M-V": 1.9, "PBE0-D3(BJ)": 3.9, "r²SCAN-D4": 2.5, "LC-ωPBE-D3(BJ)": 5.2}, {"member": "Zr", "note": "[Zr(OH)₄(H₂O)₂] + NO₃⁻ + H⁺ ⇌ [Zr(NO₃)(OH)₃(H₂O)₂] + H₂O.", "ωB97M-V": 3.5, "PBE0-D3(BJ)": 6.3, "r²SCAN-D4": 5.5, "LC-ωPBE-D3(BJ)": 6.0, "CCSD(T)": 6.0}, {"member": "Ru", "note": "[Ru(OH)₄(H₂O)₂] + NO₃⁻ + H⁺ ⇌ [Ru(NO₃)(OH)₃(H₂O)₂] + H₂O.", "ωB97M-V": 2.8, "PBE0-D3(BJ)": 5.4, "r²SCAN-D4": 5.3, "LC-ωPBE-D3(BJ)": 4.8}, {"member": "Sn", "note": "[Sn(OH)₄(H₂O)₂] + NO₃⁻ + H⁺ ⇌ [Sn(NO₃)(OH)₃(H₂O)₂] + H₂O.", "ωB97M-V": -0.4, "PBE0-D3(BJ)": 1.9, "r²SCAN-D4": 1.7, "LC-ωPBE-D3(BJ)": 1.8, "CCSD(T)": 2.2}, {"member": "Hf", "note": "[Hf(OH)₄(H₂O)₂] + NO₃⁻ + H⁺ ⇌ [Hf(NO₃)(OH)₃(H₂O)₃].", "ωB97M-V": 0.4, "PBE0-D3(BJ)": 1.8, "r²SCAN-D4": 2.6, "LC-ωPBE-D3(BJ)": 1.4, "CCSD(T)": 2.0}, {"member": "Pt", "note": "[Pt(OH)₄(H₂O)₂] + NO₃⁻ + H⁺ ⇌ [Pt(NO₃)(OH)₃(H₂O)₂] + H₂O.", "ωB97M-V": 2.9, "PBE0-D3(BJ)": 5.3, "r²SCAN-D4": 5.5, "LC-ωPBE-D3(BJ)": 4.8, "CCSD(T)": 5.7}]}, {"quantity": "the product's shortest bond from the centre to that ligand, in Å", "methods_and_checks": ["B3LYP-D4 in C-PCM water, with no outer waters. Each species' form was chosen by ωB97M-V, allowing for outer waters, and so needn't be its lowest without them, or in another method."], "members": [{"member": "Ti", "note": "In [TiO(NO₃)(OH)(H₂O)₃].", "B3LYP-D4": 2.244}, {"member": "Zr", "note": "In [Zr(NO₃)(OH)₃(H₂O)₂].", "B3LYP-D4": 2.297}, {"member": "Ru", "note": "In [Ru(NO₃)(OH)₃(H₂O)₂].", "B3LYP-D4": 2.113}, {"member": "Sn", "note": "In [Sn(NO₃)(OH)₃(H₂O)₂].", "B3LYP-D4": 2.203}, {"member": "Hf", "note": "In [Hf(NO₃)(OH)₃(H₂O)₃].", "B3LYP-D4": 2.359}, {"member": "Pt", "note": "In [Pt(NO₃)(OH)₃(H₂O)₂].", "B3LYP-D4": 2.09}]}]}